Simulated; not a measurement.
{"material": "amorphous Hf₅₇Si₃₅Mg₈ oxide", "nominal_atomic_percent": {"Hf": 19.52, "Mg": 2.74, "O": 65.75, "Si": 11.99}, "how_its_cells_were_made": "The learned potential PET-MAD-S 1.6 cooled 6 melts of about 100 atoms (starting temperature 4200 to 4500 K) at 93 to 99 K/ps, with its pressure corrected to DFT's, to 45% of their starting temperature, and then to 300 K in a few ps. VASP, in r²SCAN+rVV10 without spin, then relaxed each glass's atoms and volume at 0 K. Springs kept the hot anions from pairing. So fast a quench leaves more disorder than a real glass has, and the composition may really crystallise or unmix.", "cell": "Number 6 of 6. One cell's values scatter about the glass's.", "atoms_in_the_cell": {"Hf": 19, "Mg": 3, "O": 65, "Si": 12}, "structure": {"method": "A learned potential's quench, last relaxed in r²SCAN+rVV10 by our DFT code.", "cubic_cell_side_angstrom": 10.845, "positions_angstrom": {"Hf": [[8.68, 9.7, 2.89], [5.02, 6.9, 3.39], [6.65, 10.12, 8.19], [5.05, 4.12, 9.43], [8.57, 10.49, 10.57], [8.12, 5.44, 10.19], [1.31, 1.41, 6.08], [10.38, 7.61, 0.23], [10.34, 4.79, 1.86], [3.84, 1.12, 10.16], [5.79, 8.57, 0.74], [4.25, 3.0, 3.23], [7.07, 4.13, 3.94], [2.79, 9.17, 9.88], [9.27, 6.21, 4.71], [9.67, 9.83, 6.79], [6.79, 7.76, 5.92], [4.9, 2.07, 6.63], [4.87, 7.01, 8.61]], "Mg": [[9.84, 6.46, 7.75], [4.21, 9.73, 6.17], [6.43, 0.93, 2.23]], "O": [[6.99, 3.57, 10.29], [9.32, 7.0, 9.53], [6.18, 5.95, 9.77], [0.63, 1.95, 4.33], [2.59, 3.76, 2.41], [9.45, 9.13, 1.02], [7.4, 0.14, 3.91], [6.96, 9.05, 9.98], [2.44, 8.62, 5.66], [0.46, 10.24, 5.31], [6.13, 6.97, 1.71], [7.25, 0.99, 9.29], [10.01, 0.29, 2.88], [1.51, 3.35, 6.63], [10.39, 0.36, 10.29], [4.22, 2.37, 8.63], [2.94, 8.1, 8.08], [5.61, 0.28, 6.78], [6.65, 2.3, 5.32], [5.12, 8.26, 4.87], [3.92, 2.81, 5.09], [8.85, 9.94, 8.59], [3.22, 10.29, 0.8], [6.23, 2.82, 2.68], [3.99, 4.03, 0.23], [4.43, 0.86, 2.73], [8.95, 0.76, 6.04], [2.99, 6.66, 3.16], [4.6, 10.32, 9.31], [9.05, 6.14, 1.03], [0.84, 6.57, 1.44], [2.06, 0.21, 9.31], [6.11, 3.65, 7.55], [10.5, 5.34, 6.16], [8.38, 4.98, 8.23], [5.13, 4.84, 3.68], [2.51, 10.21, 3.53], [1.31, 4.34, 0.15], [0.66, 2.48, 9.18], [6.26, 6.16, 7.1], [0.54, 5.0, 8.5], [0.19, 0.5, 7.63], [8.8, 2.34, 4.0], [9.77, 4.16, 10.49], [7.95, 4.57, 5.74], [0.3, 8.13, 7.22], [6.99, 6.42, 4.33], [5.53, 1.57, 0.31], [4.26, 7.85, 10.39], [9.05, 8.13, 3.95], [3.9, 5.35, 8.48], [5.5, 8.55, 7.43], [8.06, 1.38, 0.78], [2.02, 6.13, 6.6], [10.5, 2.86, 2.08], [7.11, 9.95, 1.55], [4.6, 8.99, 2.39], [1.05, 8.43, 10.18], [0.31, 5.71, 3.62], [3.09, 0.66, 6.31], [8.73, 7.23, 6.37], [8.79, 4.84, 3.18], [7.66, 9.5, 6.45], [0.88, 8.21, 3.55], [2.44, 1.98, 0.47]], "Si": [[0.33, 3.94, 9.73], [7.91, 1.31, 4.95], [1.52, 9.36, 4.48], [3.65, 10.33, 2.38], [7.0, 1.98, 10.57], [0.57, 0.86, 9.19], [1.84, 7.71, 6.93], [10.24, 1.84, 3.29], [1.41, 6.77, 2.98], [2.56, 3.52, 0.82], [7.2, 4.79, 7.14], [1.01, 4.84, 6.87]]}}, "density": {"method": "The volume that VASP's r²SCAN+rVV10 gave after the learned potential's quench.", "known_error": "It was 4% from the measured density (root mean square) in 45 oxide glasses and dense films.", "g_per_cm3": 6.3}, "thermal_conductivity": {"method": "Calculated by the harmonic theory of Allen and Feldman, in r²SCAN+rVV10 without spin, by our plane-wave PAW DFT code. That relaxed the cell's atoms again at its volume, to 0.003 eV/Å, and found its force constants by perturbation theory, at 500 eV and Γ. They were interpolated to 4×4×4 wavevectors, with the long-ranged forces of the Born charges. A mode's diffusivity sums its couplings to the others by the heat flux, and we gave that sum's delta function a Gaussian's standard deviation of 1.3 meV, which is four spacings of the lower half of the modes. The modes have Bose–Einstein statistics, and the structure is frozen at every temperature. Anharmonicity, the long free paths of sound waves, any electrons' heat and a film's interfaces are left out.", "known_error": "It usually reads low, and it failed its check on films. For about 55 bulk oxide glasses at room temperature, it gave a median 0.8 of the measured value, and 0.65 to 1.1 for eight in ten. About a quarter of those were measured as diffusivities, which we multiplied by our own heat capacities. For 19 oxide and nitride films the median was 0.8 too, but that range was 0.5 to 1.6, and it predicted the changes between one laboratory's films no better than assuming none. In–Zn and In–Ga–Zn oxides read 0.45 to 0.75, and no oxide of Hf or Zr could be checked. Other temperatures are nearly unchecked, and the cold values can be much lower still, as Si₃N₄'s was at 100 K.", "at_300_k_w_per_m_k": 0.665, "along_x_y_and_z_at_300_k_w_per_m_k": [0.645, 0.692, 0.658], "by_temperature_w_per_m_k": {"100 K": 0.329, "150 K": 0.454, "200 K": 0.546, "250 K": 0.615, "300 K": 0.665, "400 K": 0.732, "500 K": 0.772, "600 K": 0.797}}, "dielectric_response": {"method": "Perturbation theory in r²SCAN+rVV10 by our DFT code, on a shifted 2×2×2 mesh, with the ions' part from the harmonic modes at Γ. One soft mode can dominate that part in a cell.", "known_error": "These weren't themselves checked against measurements. In 356 oxide cells both constants were a median 2% above those of a method in VASP, whose static constant erred by about 25% against measured oxides. That one was 1.6 to 1.8 times too high for five of nine films with much La or Zr, and only 0.4 to 0.6 of the four highest measured constants, those of Nb₂O₅, SrTa₂O₆, LaLuO₃ and a bismuth borate.", "electronic_dielectric_constant": 3.37, "static_dielectric_constant": 12.3, "mean_born_charges_e": {"Hf": 4.66, "Mg": 2.16, "O": -2.11, "Si": 3.53}}, "run_times": ["r²SCAN+rVV10 relaxation, perturbation theory with a field and Allen–Feldman sums in our DFT code (99 atoms): 690 s on 16 vCPUs (AMD EPYC)."]}